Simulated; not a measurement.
{"formula": "PdF3", "space_group": "P321", "property": "electric field gradients and quadrupole couplings", "method": {"name": "r²SCAN", "program": "dft", "known_error": "In our tests on 74 crystals, none a known magnet or with a U, 83 quadrupole couplings lay typically 10% from the measured ones, but small ones can be far off, and in four salts with nearly degenerate d orbitals Fe's Mössbauer splittings were mostly 1.6 to 3 times too large."}, "notes": ["The gradients are for atoms at rest. Vzz is the tensor's principal value of largest size. A site's number counts its element's sites in the structure's order.", "The gradients are those of the magnetic state, whose order, uneven filling of the orbitals or slight distortion can give a site a gradient or an asymmetry that the structure's symmetry forbids. Where it makes a site's atoms differ, the largest is given.", "The remaining notes are on the crystal's structure and ground state.", "A real form can lie above another if it is made at high pressure or temperature. DFT can also misrank two forms, as r²SCAN puts rutile above anatase, and hcp Co above bcc.", "Without a U, r²SCAN can turn an insulating oxide or halide with moments into a metal.", "r²SCAN can give a metal moments that are too large, or that the real one lacks, and can choose the wrong order."], "caution": "Some of these results are doubtful; see the notes after them.", "values": {"sites": {"Pd1": {"Vzz_1e21_V_per_m2": null}, "Pd2": {"Vzz_1e21_V_per_m2": null}, "F1": {"Vzz_1e21_V_per_m2": 22.7, "asymmetry": 0.35, "Vzz_axis": "at 19° to its shortest bond (to Pd)"}, "F2": {"Vzz_1e21_V_per_m2": 23.9, "asymmetry": 0.25, "Vzz_axis": "towards a neighbouring Pd"}}}, "structure": {"cell": {"a": 5.213, "c": 7.256}, "sites": [["Pd", "1a", 0, 0, 0], ["Pd", "2d", "1/3", "2/3", 0.3424], ["F", "3f", 0.6252, 0, 0.5], ["F", "6g", 0.0641, 0.3406, 0.1847]], "relaxed_in": "r²SCAN", "starting_structure": "a calculated one from the Materials Project"}, "ground_state": {"method": "r²SCAN", "program": "dft", "energy_above_hull_meV_per_atom": 69, "magnetic_order": "ferrimagnetic"}, "notes_on_the_results": {"notes": ["In 10²¹ V/m², Vzz comes out as −0.29 (asymmetry 0.00) at Pd1 and −0.73 (asymmetry 0.00) at Pd2. That isn't given as a value, since it's what is left of large parts that cancel, on which our codes have disagreed.", "By Löwdin's projections, F1's p orbital along the axis of Vzz holds 1.64 electrons, and the two across it 1.95 each on average; F2's p orbital along the axis of Vzz holds 1.63 electrons, and the two across it 1.96 each on average. These counts move charge from anions to cations, so they compare only between sites with like neighbours, and to about 0.03 electron. In our tests such counts followed large changes of a gradient, but not always those of about 10%.", "The remaining notes are on the crystal's structure and ground state.", "The crystal lies 69 meV per atom above another structure of this formula, one from our own calculations in space group R-3.", "The Pd ions lie on a symmetry axis and, by a rough count from the net moment, may have their d level partly filled. Uniform strains that split it led to no clearly lower state, but no run started from a Jahn–Teller distortion that alternates from ion to ion. So r²SCAN could have missed a gap that needs such a distortion, or an order of the orbitals or charges."]}, "run_times": {"this_property": ["r²SCAN single point with electric field gradients, 2 runs (12 atoms, spin-polarised): 41 s (700 k-points) and 64 s (1,152 k-points) on 16 vCPUs (AMD EPYC).", "r²SCAN single point (12 atoms, 864 k-points, spin-polarised): 58 s on 16 vCPUs (AMD EPYC).", "Together these used 43 vCPU-minutes."]}}